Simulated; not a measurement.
{"formula": "As2Se3", "space_group": "P2_1/c", "property": "point defect", "of": {"defect": "interstitial Ru"}, "method": {"name": "HSE06 supercell at one k-point, with the atoms relaxed from where r²SCAN+rVV10 left them after a search in PBEsol, and corrected for its size, with r²SCAN+rVV10's changes of energy in a larger supercell of 120 atoms", "program": "VASP 6.6.1, with our DFT code for the band gap and the permittivities, and pydefect 0.10.1 for the correction", "known_error": "Twelve levels of V to Ni in five semiconductors, none an oxide or halide, lay 0.2 eV too near the valence band on average and up to 0.75; those tests had no larger supercell, no relaxation in the hybrid and no 4d or 5d guest. This method failed a later check on impurities of many sorts, though it would have passed without the cases in Ge. It missed 11 of 52 measured levels, and we allowed at most a fifth. With each missed one put at a band edge, it was off by 17% of the gap on average, and a guess of mid-gap by 24%. That leaves out 54 more, which it hadn't settled or hadn't been run for. Of the 33 in hosts other than Ge it missed 2, and was off by 9%, against that guess's 24%."}, "notes": ["Charges from +4 to −2 were calculated, in a supercell of 60 atoms whose images lie 10.0 Å apart. There, at one mean-value k-point, away from Γ, VASP relaxed 91 defect structures with PBEsol, and then, with r²SCAN+rVV10, the best at each charge that the defect held. A relaxation stops, often at its first step in the second functional, once it is predicted to gain under 4 meV more in the first or 8 meV in the second, and that gain is counted. One that runs out of steps may have up to 50 meV left. The size correction (after Kumagai and Oba) uses a static permittivity of 7.4 to 14.9 by axis.", "Each charge's spin was chosen at a k-point that splits degenerate levels, and in PBEsol unless another came close there, so a higher one may be the true one. Only its likeliest places were calculated, so a lower one may have been missed. Only the nearest neighbours are listed, so longer bonds may be left out.", "The remaining notes are on the crystal's structure and ground state.", "The gap in r²SCAN+rVV10 is typically 20 to 30% too narrow, by our tests."], "caution": "Some of these results are doubtful; see the notes after them.", "values": {"host_band_gap_eV": 2.07, "stable_charges": null, "transition_levels": [{"charges": "+2/+1", "above_valence_band_eV": 0.97, "below_conduction_band_eV": 1.1}, {"charges": "+1/-1", "above_valence_band_eV": null, "below_conduction_band_eV": null}, {"charges": "-1/-2", "above_valence_band_eV": 1.38, "below_conduction_band_eV": 0.69}], "capture_of_a_carrier": {"charge_before": 2, "captures": "electron", "zero_phonon_line_eV": 1.1, "relaxation_energy_eV": 0.2, "mean_phonon_energy_meV": 12, "huang_rhys_factor": 16.1, "classical_barrier_to_nonradiative_capture_eV": 1.03, "emission_peak_if_radiative_eV": 0.9, "emission_width_at_300_K_eV": 0.24}}, "structure": {"cell": {"a": 4.327, "b": 10.001, "c": 12.799, "beta": 109.23}, "sites": [["As", "4e", 0.1074, 0.1756, 0.4892], ["As", "4e", 0.374, 0.1972, 0.7646], ["Se", "4e", 0.1291, 0.6195, 0.5972], ["Se", "4e", 0.3164, 0.0914, 0.3468], ["Se", "4e", 0.4409, 0.7022, 0.3782]], "relaxed_in": "r²SCAN+rVV10", "starting_structure": "a measured one from the Crystallography Open Database"}, "ground_state": {"method": "r²SCAN+rVV10", "program": "our DFT code", "energy_above_hull_meV_per_atom": 0, "magnetic_order": "none"}, "notes_on_the_results": {"notes": ["VASP then relaxed the perfect cell and seven of the defect's structures in HSE06, on the same lattice but without dispersion forces. The perfect cell's atoms moved by up to 0.04 Å, which gained 0.13 eV, and the defect's structures were given the same moves beforehand. The valence-band top is the perfect cell's highest level, moved by r²SCAN's step from its k-point to the true top. The gap of 2.07 eV is HSE06's by our DFT code on r²SCAN's structure, plus the 0.07 eV by which relaxing widened it at the cell's k-point.", "The study in r²SCAN has these doubts. The closed shell at a charge of 0 came out unstable beside a stable open one, from whose structure it wasn't started. So a lower form or spin of it may have been missed, and its energy and levels aren't settled. That charge may be the lowest in mid-gap, so the energy there isn't settled. The hybrid started only from its structures, so a level beside a charge of 0 isn't settled here either.", "With r²SCAN+rVV10, VASP also relaxed the states that are stable or nearly so in a larger supercell, of 120 atoms whose images lie 15.7 Å apart, and corrected them likewise. That changed their energies by +0.17 eV at +3, +0.04 eV at +2, −0.01 eV at +1, +0.05 eV at 0, −0.11 eV at −1 and −0.15 eV at −2. HSE06 wasn't run in that cell, and its energies at those charges are given the same changes.", "As the Fermi level rises through the gap, the defect's charge seems to go from +2 to +1, then −1, then −2. (+2/+1) lies 0.97 eV above the valence-band top and 1.10 eV below the conduction-band bottom. (+1/−1) isn't settled, and came out 1.30 eV above the valence-band top and 0.77 eV below the conduction-band bottom. It takes more than one electron at once, but there the charge 0 lies 0.03 eV higher, so near that a negative U isn't shown. (−1/−2) lies 1.38 eV above the valence-band top and 0.69 eV below the conduction-band bottom.", "Counting from the valence-band top, the study from r²SCAN+rVV10's energies, in HSE06's gap of 2.00 eV on r²SCAN's structure, has (+2/+1) at 0.86 eV; (+1/−1) at 1.10 eV; (−1/−2) at 1.30 eV. Not all of that study's levels are settled.", "At a charge of +2, it has 6 Se at 2.50 to 2.58 Å. At a charge of +1, with one unpaired electron and 70% of the atoms' spin on one Ru, it has 6 Se at 2.48 to 2.68 Å. At a charge of −1, with one unpaired electron and 62% of the atoms' spin on one Ru, it has 3 As at 2.36 to 2.50 Å and 3 Se at 2.43 to 2.50 Å, and one Se atom has moved 0.7 Å off its site. At a charge of −2, it has 3 As at 2.32 to 2.49 Å and 3 Se at 2.49 to 2.55 Å, and one Se atom has moved 0.8 Å off its site.", "At a charge of 0 it can rearrange, but the best such structure that was found misses being stable by 0.03 eV where it comes nearest: it has 3 As at 2.42 to 2.45 Å and 4 Se at 2.48 to 2.65 Å.", "The defect's own relaxation in HSE06 gained 0.07 eV at +4, 0.05 eV at +3, 0.03 eV at +2, 0.06 eV at +1, 0.03 eV at 0, 0.02 eV at −1 and 0.05 eV at −2.", "At a charge of +2 the defect can capture an electron from the conduction-band bottom, which frees 1.10 eV. The atoms then move, by 4.7 amu^½ Å in mass-weighted distance, and give 0.20 eV to phonons, so the emission peaks at 0.90 eV. Of that relaxation, 0.02 eV is the correction for the cell's size, mostly for the ions' polarisation beyond it. The motion and its forces are only those within the cell. By the forces that set off that motion, the phonons' mean energy is 12 meV, and so the Huang–Rhys factor is 16. That makes the band 0.12 eV wide at half its height in the cold, and 0.24 eV at 300 K. The two states' parabolas cross 1.0 eV up, which is the classical barrier to capture without light. Any error in HSE06's gap passes into these energies. Stiff modes rule the phonons' mean energy, so the Huang–Rhys factor is a lower bound. This isn't the light of a transition within Ru's own d or f shells, which wasn't calculated. In our one test, HSE06 put the emission of C in GaN 0.6 eV too low.", "At a charge of +4 and −2 at least one starting structure didn't settle, or rearranged the whole cell, and is left out. Where Ru has a partly filled d or f shell, its levels are less sure, since its starting structures and spins come from semilocal functionals, and a hybrid too can misplace such a shell.", "This defect has no settled list of stable charges in r²SCAN+rVV10, HSE06 or DD-RSH-CAM, so the functionals aren't compared on those, or on whether it has donor or acceptor levels. Of the levels that can be compared, (+2/+1) differs most: r²SCAN+rVV10, HSE06 and DD-RSH-CAM put it 42%, 47% and 46% of the way up their gaps, and differ by 5% of the gap. Levels that aren't settled in r²SCAN+rVV10, HSE06 or DD-RSH-CAM are left out of this comparison, and the functionals may differ more on those. These results aren't independent: each hybrid starts from r²SCAN+rVV10's structures and spins and tries no other charge, and r²SCAN+rVV10 takes HSE06's band edges."]}, "run_times": {"this_property": ["Our DFT code, r²SCAN single point (20 atoms, 20 k-points): 11 s on 4 vCPUs (AMD EPYC).", "Our DFT code, r²SCAN single point (20 atoms, 84 k-points): 28 s on 16 vCPUs (Intel Xeon).", "Our DFT code, r²SCAN single point with band energies, 4 runs (20 atoms): from 7 s (48 k-points, bands at 4 k-points) to 19 s (20 k-points, bands at 61 k-points) on 16 vCPUs, summing to 57 s.", "Our DFT code, HSE06 single point with band energies (20 atoms, 24 k-points, bands at 6 k-points): 3.5 min on 32 vCPUs (AMD EPYC).", "Our DFT code, r²SCAN DFPT Γ-point phonons, permittivity and Born charges with their ground state (20 atoms, 45 k-points, 140-point k-mesh for the density and further k-points of its own for the field's response): 4.2 min on 16 vCPUs (AMD EPYC).", "pydefect, finite-size charge corrections, 92 runs: 2 to 3 s each on 4 vCPUs, summing to 3.4 min.", "Its runs, timed or not, include those on the perfect crystal, and the semilocal search for the defect's structures."]}}